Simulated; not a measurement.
{"formula": "BaMn2Sb2", "space_group": "I4/mmm", "property": "the elastic constants, and the bulk, shear and Young's moduli, in a hybrid", "method": {"name": "small strains in a hybrid, starting from the crystal as relaxed in B3LYP", "program": "dft", "run_in": "B3LYP", "as_run": ["The DFT code strained the relaxed crystal in B3LYP. Its stresses aren't corrected for its coarse k-mesh, since we make no such correction for a magnetic insulator."], "in_general": "The crystal is strained slightly along each independent direction, in the hybrid that relaxed it and its own magnetic order. Each cell's atoms are relaxed on a coarse k-mesh, and r²SCAN's change of stress on a fine one corrects for that, except in a magnetic or correlated insulator, or where a strain nearly closes r²SCAN's gap. The moduli are Hill's means at 0 K. The DFT code relaxes the crystal and each strained cell's atoms, and gives the stresses. Our own scripts combine them and fit the constants."}, "notes": ["The DFT code strained the relaxed crystal in B3LYP. Its stresses aren't corrected for its coarse k-mesh, since we make no such correction for a magnetic insulator."], "structure": {"cell": {"a": 4.515, "c": 14.853}, "sites": [["Ba", "2a", 0, 0, 0], ["Mn", "4d", 0, 0.5, 0.25], ["Sb", "4e", 0, 0, 0.363]], "relaxed_in": "B3LYP", "starting_structure": "a calculated one from the Materials Project"}, "values": {"bulk_modulus_in_GPa": 35, "shear_modulus_in_GPa": 15, "Young's_modulus_in_GPa": 40}, "notes_on_the_results": {"notes": ["Elastic constants in GPa (atoms relaxed under strains of about 1%, x along a and y in the plane of a and b): C₁₁ = 78.4, C₁₂ = 8.8, C₁₃ = 20.9, C₃₃ = 57.4, C₄₄ = 8.5, C₆₆ = 14.9.", "A polycrystal, by Hill's mean: bulk modulus 35.0 GPa, shear modulus 15.2 GPa, Young's modulus 39.8 GPa, Poisson's ratio 0.31."]}, "run_times": {"this_calculation": ["B3LYP relaxation in a fixed cell for the elastic constants, 5 runs (5 atoms, 75 k-points, spin-polarised): from 30 s (2 steps) to 64 s (4 steps) on 16 vCPUs (AMD EPYC), summing to 3.9 min."]}}